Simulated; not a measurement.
{"fragment": "SiH2F", "formula": "SiH2F", "face": "C54-TiSi₂(111)", "about": "Part of a network of reactions for the thermal atomic layer deposition of TiSi2 on itself. The slab was cut from the crystal at rev-vdW-DF2's lattice (a = 4.805, b = 8.267, c = 8.541 Å), and is 6.9 Å thick, with its lowest 42% of atoms held and Si outermost. In rev-vdW-DF2 it had the lowest surface energy of 26 endings of 9 low-index faces that aren't polar, each in its smallest cell, at chemical potentials midway between those of the film's equilibria with its two neighbouring solids. In rev-vdW-DF2's tests of this slab with Cl, CO and an adatom, a finer k-mesh than the energies' moved an energy of adsorption by up to 0.01 eV (1.1%), a wider cell (where the site was the same) by 0.006 eV (0.5%), and more held layers by 0.04 eV (3.5%), where the percentages are of those energies' mean size. The film is taken to be this form of the crystal, though it may grow in another, or be amorphous.", "method": "Plane-wave PAW DFT. rev-vdW-DF2 made the structures and vibrations, from starts that learned potentials proposed, and r²SCAN+rVV10, optB88-vdW and RPBE are single points on those structures. optB88-vdW is close kin to rev-vdW-DF2, so their agreement shows little, and RPBE has no dispersion, so it binds large fragments too weakly. A star marks what is adsorbed. Each fragment is alone in its cell on a clean face, where a film that grows is crowded and rough. Energies are electronic, with no zero-point energy unless they say so. The slab is Ti24Si48, with its lowest 30 atoms held, in a cell of 1.36 nm² by 22.5 Å, with a dipole correction. Its k-mesh is 2×2 shifted for structures and 3×3 for energies, which are extrapolated from a Gaussian smearing of 0.2 eV. Each energy had a search for lower electronic states. rev-vdW-DF2's also tested for a magnet, and the other methods have spin only where it found one. Free molecules and solids were relaxed in rev-vdW-DF2 too, in cells and meshes of their own, and each method has one cutoff for them and the slab. Atoms count as bonded within 1.22 times the sum of their covalent radii plus 0.1 Å, and hollows of different stacking aren't told apart. Wavenumbers are with the slab held still, so by the reduced mass the stretch of a bond to one of its atoms is too low, by up to about half where that atom is much the lighter.", "search": "The learned potential PET-MAD relaxed 40 starts, which were made by docking it at random sites. It then tried 16 changes to the lowest. Another learned potential relaxed 96 more starts. DFT relaxed 5 of the proposed structures.", "known_errors": ["Against 9 binding energies of H, O and small molecules on Ru, Rh and Ir, derived from measurements, the mean absolute error was 0.33 eV (29% of the mean size) in rev-vdW-DF2, 0.49 (43%) in r²SCAN+rVV10, 0.33 (29%) in optB88-vdW and 0.29 (25%) in RPBE. In rev-vdW-DF2, all of them were too strong. RPBE's error is mostly that of NH₃ and two alkanes, which it binds too weakly or not at all. In rev-vdW-DF2, 7 differences between them of over 0.2 eV (0.61 on average) were 25% off, and 100% had the right sign. So rev-vdW-DF2 missed our pass mark (0.2 eV and 25%, with differences under 50% off and 85% right in sign). Trends between faces are barely tested. No measured case had a halogen, a precursor or a large ligand, or was on Mo or a compound.", "A random 75 early fragments were searched again, about three times as hard and from another seed. In rev-vdW-DF2 that found a state over 0.1 eV lower (3% of a mean formation energy) in 6 of them, by at most 0.8 eV. The larger ones among them had had about 50 to 65 starts on PET-MAD, where later ones have 112."], "first_starts_that_became_something_else_on_PET-MAD": {"SiH2* + F*": 1}, "formation_energy_eV": {"reaction": "HF(g) + SiH4(g) → SiH2F* + 1.5 H2(g)", "rev-vdW-DF2": -1.54, "r²SCAN+rVV10": -1.63, "optB88-vdW": -1.54, "RPBE": -0.9, "range": "0.73 eV, 52% of their mean size (0.09 eV without RPBE)", "signs": "agree"}, "in_rev-vdW-DF2": {"bonded": "Si to 1 Si and 1 Ti; H to 1 Ti", "bonds_to_the_slab_Å": {"Si2–Si(s)": [2.34], "Si2–Ti(s)": [2.72], "H3–Ti(s)": [1.99]}, "own_bonds_Å": {"F1–Si2": 1.62, "Si2–H3": 1.56, "Si2–H4": 1.49}, "bader_charge_e": -0.3, "bader_charges_e": {"F1": -0.86, "Si2": 1.86, "H3": -0.67, "H4": -0.63}, "work_function_eV": {"clean": 4.68, "with_it": 4.75}, "d_band_centre_of_the_bonded_atoms_when_clean_eV": 1.13, "largest_move_of_a_slab_atom_Å": 0.15, "wavenumbers_cm-1": "51 96 150 209 304 466 676 775 815 1098 1744 2157", "poses_and_their_eV_above_it_on_the_structures_mesh": [["Si to 1 Si and 1 Ti; H to 1 Ti", 0.0], ["Si to 1 Si and 1 Ti", 0.0], ["Si to 1 Si and 1 Ti; H to 1 Ti", 0.04], ["Si to 1 Si and 1 Ti; H to 1 Ti", 0.07]], "structure_Å": "F1 0.00 0.00 2.44; Si2 0.57 1.13 1.42; H3 -0.69 1.98 1.10; H4 1.48 1.99 2.23; Ti(s) -0.65 1.86 -0.89; Si(s) 1.32 0.27 -0.62"}, "run_times": ["a search for a fragment's poses with the learned potential PET-MAD (76 atoms): 120 s on 16 vCPUs (AMD EPYC).", "relaxations with a learned potential, and not DFT (76 atoms): 16 s on one shared H100.", "rev-vdW-DF2 relaxation of a slab, 6 runs (72 to 76 atoms): 25 to 97 s each on 16 vCPUs (AMD EPYC).", "rev-vdW-DF2 single point on a slab, with a search for lower electronic states, 3 runs (72 to 76 atoms): 15 to 295 s each on 16 vCPUs (AMD EPYC).", "r²SCAN+rVV10 single point on a slab, with a search for lower electronic states, 2 runs (72 to 76 atoms): 68 to 109 s each on 16 vCPUs (AMD EPYC).", "optB88-vdW single point on a slab, with a search for lower electronic states, 2 runs (72 to 76 atoms): 23 to 32 s each on 16 vCPUs (AMD EPYC).", "RPBE single point on a slab, with a search for lower electronic states, 2 runs (72 to 76 atoms): 30 to 31 s each on 16 vCPUs (AMD EPYC).", "rev-vdW-DF2 force constants of an adsorbate by finite differences in the DFT code (76 atoms): 280 s on 16 vCPUs (AMD EPYC)."]}